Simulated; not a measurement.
{"formula": "Ag2AuSbS4", "space_group": "Pmn2_1", "property": "electric field gradients and quadrupole couplings", "method": {"name": "r²SCAN", "program": "dft", "known_error": "These runs use's own PAW data, which differ from the ground state's."}, "notes": ["The gradients are for atoms at rest. Vzz is the tensor's principal value of largest size. A coupling is the size of eQVzz/h, for the isotope's tabulated quadrupole moment Q (Stone, IAEA, INDC(NDS)-0833, 2021). A site's number counts its element's sites in the structure's order.", "Spin–orbit coupling is left out, which can move the gradients at and beside Au and Sb. In our tests it moved some heavy elements' by next to nothing, and Bi's in Bi₂Se₃ by over half.", "The remaining notes are on the crystal's structure and ground state.", "r²SCAN puts Cu's and Ag's filled d levels too high, so such a compound's gap is typically 0.6 to 1.1 eV too narrow, and can close."], "caution": "Some of these results are doubtful; see the notes after them.", "values": {"sites": {"Ag": {"Vzz_1e21_V_per_m2": -6.97, "asymmetry": 0.8}, "Au": {"Vzz_1e21_V_per_m2": -40.7, "asymmetry": 0.26, "Vzz_axis": "along a", "isotope": "197Au", "quadrupole_coupling_size_MHz": 539, "highest_NQR_line_MHz": 272}, "Sb": {"Vzz_1e21_V_per_m2": -9.22, "asymmetry": 0.8, "isotope": "121Sb", "quadrupole_coupling_size_MHz": 121, "highest_NQR_line_MHz": 33.1}, "S1": {"Vzz_1e21_V_per_m2": 20.0, "asymmetry": 0.18, "isotope": "33S", "quadrupole_coupling_size_MHz": 33.6, "highest_NQR_line_MHz": 16.9}, "S2": {"Vzz_1e21_V_per_m2": 18.6, "asymmetry": 0.06, "isotope": "33S", "quadrupole_coupling_size_MHz": 31.1, "highest_NQR_line_MHz": 15.6}, "S3": {"Vzz_1e21_V_per_m2": 14.8, "asymmetry": 0.43, "isotope": "33S", "quadrupole_coupling_size_MHz": 24.8, "highest_NQR_line_MHz": 12.8}}}, "structure": {"cell": {"a": 7.92, "b": 7.281, "c": 6.639}, "sites": [["Ag", "4b", 0.2748, 0.2136, 0], ["Au", "2a", 0, 0.794, -0.0907], ["Sb", "2a", 0, 0.3299, 0.5019], ["S", "2a", 0, 0.3578, 0.8514], ["S", "2a", 0, 0.6056, 0.3158], ["S", "4b", 0.2189, 0.13, 0.3688]], "relaxed_in": "r²SCAN", "starting_structure": "a calculated one from the Alexandria database"}, "ground_state": {"method": "r²SCAN", "program": "dft", "energy_above_hull_meV_per_atom": 85, "magnetic_order": "none"}, "notes_on_the_results": {"notes": ["By Löwdin's projections in the DFT code, Au's d orbitals hold 9.68 electrons, and dxy + dx²−y² − (dxz + dyz)/2 − dz² is +0.21, with z along the axis of Vzz. These counts move charge from anions to cations, so they compare only between sites with like neighbours, and to about 0.03 electron. A positive imbalance makes Vzz more positive, but uneven p orbitals, which aren't counted, often outweigh it.", "The gradient at Au is less sure than the known error says. Those of linear gold(I) were 11 to 38% too small, and those of square-planar gold(III) up to 1.9 mm/s off, most of all where the measured one is near zero.", "Where the asymmetry is near 1, Vzz's sign and axis say little.", "The remaining notes are on the crystal's structure and ground state.", "The crystal's relaxation moved far from the starting structure."]}, "run_times": {"this_property": ["r²SCAN single point with electric field gradients (16 atoms, 120 k-points): 30 s on 4 vCPUs (Intel Xeon).", "r²SCAN single point (16 atoms, 120 k-points): 54 s on 4 vCPUs (AMD EPYC).", "Together these used 5.6 vCPU-minutes."]}}